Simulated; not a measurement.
{"formula": "Mg2SnGeP4", "space_group": "I-4", "property": "Seebeck coefficient against doping and temperature", "of": {"carriers": "holes"}, "method": {"name": "Boltzmann equation at a constant relaxation time, on HSE06's bands with spin–orbit coupling, as our own script fitted them to its levels and r²SCAN's", "program": "The DFT code and BoltzTraP2 26.3.1"}, "notes": ["BoltzTraP2 interpolated the bands from 368 k-points that symmetry leaves distinct, and misses further points near the edges by about 1 meV.", "Each mass is that of one parabolic band with as many holes and the same conductivity or Seebeck coefficient.", "The values without an axis are for grains of all orientations side by side.", "While one sign of carrier conducts, the coefficient depends on how the relaxation time changes with energy, and not on its length. The second set of values has scattering in proportion to the density of states, which in doped crystals missed measurements by more, nearly always falling short, and sometimes had the wrong sign.", "Doping only moves the Fermi level in the static crystal's bands, which is crude at 10²¹ per cm³. Phonon drag and polarons are left out, and whether the crystal can be so doped or so heated isn't calculated.", "The remaining notes are on the crystal's structure and ground state.", "The gap in r²SCAN is typically 20 to 30% too narrow, by our tests."], "caution": "Some of these results are doubtful; see the notes after them.", "values": {"net_doping_per_cm3": [1e+18, 1e+19, 1e+20, 1e+21], "seebeck_coefficient_microvolt_per_K": {"300 K": [484, 300, 160, 63], "600 K": [641, 445, 261, 113], "900 K": [714, 517, 323, 151]}, "seebeck_coefficient_with_scattering_by_density_of_states_microvolt_per_K": {"300 K": [344, 163, 62, 28], "600 K": [500, 306, 143, 50], "900 K": [591, 395, 211, 75]}, "seebeck_coefficient_by_axis_microvolt_per_K": {"a": {"300 K": [501, 313, 160, 63], "600 K": [644, 448, 261, 112], "900 K": [714, 516, 322, 149]}, "c": {"300 K": [458, 278, 158, 63], "600 K": [636, 441, 261, 115], "900 K": [715, 518, 325, 154]}}, "conductivity_over_relaxation_time_1e18_per_ohm_m_s": {"300 K": [0.048, 0.46, 4.2, 36], "600 K": [0.04, 0.4, 3.8, 34], "900 K": [0.035, 0.35, 3.4, 30]}, "conductivity_over_relaxation_time_by_axis_1e18_per_ohm_m_s": {"a": {"300 K": [0.043, 0.42, 4.1, 34], "600 K": [0.038, 0.38, 3.7, 32], "900 K": [0.033, 0.33, 3.3, 29]}, "c": {"300 K": [0.059, 0.55, 4.4, 39], "600 K": [0.044, 0.43, 4.1, 36], "900 K": [0.038, 0.38, 3.7, 33]}}, "fermi_level_below_the_valence_band_top_eV": {"300 K": [-0.07, 0.0, 0.08, 0.24], "600 K": [-0.22, -0.1, 0.03, 0.22], "900 K": [-0.41, -0.23, -0.04, 0.18]}, "conductivity_mass_in_electron_masses": {"300 K": [0.59, 0.61, 0.68, 0.79], "600 K": [0.71, 0.71, 0.73, 0.84], "900 K": [0.81, 0.81, 0.83, 0.94]}, "seebeck_mass_in_electron_masses": {"300 K": [0.93, 1.0, 1.4, 2.1], "600 K": [1.6, 1.6, 1.7, 2.1], "900 K": [1.8, 1.9, 1.9, 2.1]}, "highest_power_factor_over_relaxation_time_1e10_W_per_m_K2_s": {"300 K": 15, "600 K": 43, "900 K": 68}, "doping_at_that_power_factor_per_cm3": {"300 K": 7e+20, "600 K": 8e+20, "900 K": 1e+21}, "seebeck_coefficient_at_that_power_factor_microvolt_per_K": {"300 K": 77, "600 K": 124, "900 K": 154}, "with_a_coefficient_of_at_least_100_microvolt_per_K": {"highest_power_factor_over_relaxation_time_1e10_W_per_m_K2_s": {"300 K": 14}, "doping_at_that_power_factor_per_cm3": {"300 K": 4e+20}, "seebeck_coefficient_at_that_power_factor_microvolt_per_K": {"300 K": 101}}, "gap_of_these_bands_eV": 2.26}, "structure": {"cell": {"a": 5.827, "c": 11.085}, "sites": [["Mg", "2a", 0, 0, 0], ["Mg", "2c", 0, 0.5, 0.25], ["Sn", "2b", 0, 0, 0.5], ["Ge", "2d", 0, 0.5, 0.75], ["P", "8g", 0.2329, 0.2652, 0.6309]], "relaxed_in": "r²SCAN", "starting_structure": "a calculated one from the Open Quantum Materials Database"}, "ground_state": {"method": "r²SCAN", "program": "dft", "energy_above_hull_meV_per_atom": 7, "magnetic_order": "none"}, "notes_on_the_results": {"notes": ["The bands are r²SCAN's, corrected by a fit to HSE06's own levels at 51 k-points. Near the edges the fit misses a point that is left out of it by about 2 meV, on average.", "The bands have a gap of 2.26 eV, against a gap of 1.87 eV in r²SCAN with spin–orbit coupling.", "Within 0.3 eV of their top, the valence bands have maxima at Γ (one valley), at Γ (one valley, 0.11 eV lower) and at Γ (one valley, 0.17 eV lower).", "The highest power factor is sought among the dopings of 10¹⁷ to 10²¹ per cm³ that give the coefficient the carriers' own sign, and leave the Fermi level within 0.5 eV of the gap. At 300 K its coefficient is under 100 μV/K in size, so the carriers' own conduction of heat would leave a poor thermoelectric."], "on_the_method": {"known_error": "In our only tests with gaps over 1 eV in r²SCAN, on three oxides and TiCoSb, whose gaps reach 2.2 eV, it fell short of all 14 measured coefficients, typically by a third."}}, "run_times": {"this_property": ["r²SCAN+SOC single point with band energies, 4 runs (8 atoms, 4×4×4 k-mesh): from 14 s (bands at 34 k-points) to 36 s (bands at 158 k-points) on 16 vCPUs (AMD EPYC), summing to 1.9 min.", "r²SCAN+SOC single point with band energies, 2 runs (8 atoms, 4×4×4 k-mesh): 13 s (bands at 3 k-points) and 23 s (bands at 8 k-points) on 4 vCPUs (AMD EPYC).", "Gaussian-process model of a hybrid's correction to the bands, 3 runs: 2 to 3 s each on 4 vCPUs (AMD EPYC), summing to 8 s.", "HSE06+SOC single point with band energies, 2 runs (8 atoms, 32 k-points, light settings): 2.6 min (bands at 19 k-points) and 3.1 min (bands at 24 k-points) on 16 vCPUs (AMD EPYC).", "BoltzTraP2, band interpolation and Boltzmann transport (8 atoms, 18 bands, 368 irreducible k-points): 16 s on 4 vCPUs (AMD EPYC).", "BoltzTraP2, band interpolation and search for valleys (8 atoms, 18 bands, 368 irreducible k-points): 18 s on 4 vCPUs (AMD EPYC).", "Together these used 2.1 vCPU-hours."]}}